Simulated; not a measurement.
{"formula": "Li2CdPb", "space_group": "F-43m", "property": "phonon-limited electrical resistivity", "method": {"name": "An attempt at harmonic phonons and their coupling to the electrons by linear response in PBEsol, with spin–orbit coupling", "program": "dft", "known_error": "In our tests on 16 heavy metals it gave 0.6 to 1.3 times the measured resistivities, and typically 0.85 times."}, "notes": ["The second relaxation has no spin–orbit coupling.", "It's in PBEsol since we don't run r²SCAN's linear response with spin–orbit coupling."], "structure": {"cell": {"a": 6.917}, "sites": [["Li", "4a", 0, 0, 0], ["Li", "4c", 0.25, 0.25, 0.25], ["Cd", "4b", 0.5, 0.5, 0.5], ["Pb", "4d", 0.75, 0.75, 0.75]], "relaxed_in": "r²SCAN", "starting_structure": "a calculated one from the Materials Project"}, "values": {"resistivity_300K_microohm_cm": null}, "ground_state": {"method": "r²SCAN", "program": "dft", "energy_above_hull_meV_per_atom": 11, "magnetic_order": "none"}, "notes_on_the_results": {"notes": ["No value is given. In PBEsol it has an imaginary harmonic phonon, of 2.7i meV at q = (1, 0, 0) in the reciprocal axes of the cell that is given. The crystal may distort, or be held by its atoms' own motion, or the functional may be wrong. A mode this small can also come from too few k-points. Over the two modes of that frequency, Li has 63% of the atoms' mean square displacement, Cd 21% and Pb 16%. Of the mean square motion between Li and its nearest neighbours (Li, Pb and Cd), 1% is along the bonds and the rest across them. For the linear response, the crystal was first relaxed again in PBEsol, where its volume is 2.1% smaller."]}, "run_times": {"this_property": ["PBEsol single point (4 atoms, 5×5×5 k-mesh): 5 s on 4 vCPUs (Intel Xeon).", "PBEsol relaxation, 2 runs (4 atoms, 5 steps): 7 s (8×8×8 k-mesh) and 19 s (14×14×14 k-mesh) on 4 vCPUs (Intel Xeon).", "PBEsol+SOC DFPT electron–phonon coupling with its ground state, Boltzmann resistivity and Eliashberg equations, stopped early after an imaginary phonon (4 atoms, 432 k-points, 16-point q-mesh): 2.8 min on 16 vCPUs (Intel Xeon).", "Together these used 47 vCPU-minutes."]}}